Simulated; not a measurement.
{"formula": "Rh2O3", "space_group": "R-3c", "property": "the gap in a hybrid whose share of exact exchange follows the crystal's screening", "method": {"name": "a dielectric-dependent hybrid, starting from the crystal as relaxed in r²SCAN", "program": "dft", "run_in": "DD-r²SCANH with spin–orbit coupling", "in_general": "DD-r²SCANH is r²SCAN with a share 1/ε∞ of exact exchange at every range. Elements beyond Ni bring spin–orbit coupling, except beside some lanthanides. Zero-point motion, narrowing wide gaps by up to 1 eV, is omitted. Allowing for both, over 39 solids (Riemelmoser et al., 2026, Nat. Commun. 17, 8323) its mean error was 0.1 eV for gaps under 4.5 eV and 0.4 above. HSE06 rivals it only below 2 eV. The DFT code gives the permittivity and the levels, and our own scripts find the band edges among them.", "caveats": ["This hybrid has no fitted number, but its authors chose r²SCAN as its base by agreement with measured band gaps, and this crystal may have been among those compared."]}, "notes": ["The DFT code calculated the crystal as relaxed in r²SCAN, with no atom moved, in the dielectric-dependent hybrid DD-r²SCANH, which here is r²SCAN with 7.0% exact exchange at every range."], "values": {"band_gap_by_DD-r²SCANH_in_eV": 1.68, "excess_of_the_least_direct_gap_over_the_band_gap_by_DD-r²SCANH_in_eV": 0.19, "electronic_permittivity_by_r²SCAN": 14.22}, "structure": {"cell": {"a": 5.139, "c": 13.879}, "sites": [["Rh", "12c", 0, 0, 0.151], ["O", "18e", 0.2998, 0, 0.25]], "relaxed_in": "r²SCAN", "starting_structure": "a calculated one from the Materials Project"}, "notes_on_the_results": {"notes": ["That share is the inverse of the electronic permittivity, which by perturbation theory in r²SCAN is 14.2, the mean of the principal values 13.7, 13.7 and 15.3.", "Band gap in DD-r²SCANH, with spin–orbit coupling: 1.68 eV, indirect, from Γ to the zone-boundary point k = (0, 0.5, 1). The least direct gap is 1.88 eV, at a point near k = (0, 0.22, 0.27). Without the coupling the band gap is the same. Here k is in the reciprocal axes of the conventional cell."]}, "run_times": {"this_calculation": ["r²SCAN DFPT permittivity and Born charges with their ground state (10 atoms, 6×6×6 k-mesh, 6×6×6 k-mesh for the field's response in a reduced basis): 1.9 min on 16 vCPUs (Intel Xeon).", "r²SCAN-based global hybrid single point (10 atoms, 196 k-points): 59 s on 16 vCPUs (Intel Xeon).", "r²SCAN-based global hybrid single point with band energies (10 atoms, 196 k-points, bands at 2 k-points): 51 s on 16 vCPUs (Intel Xeon).", "r²SCAN+SOC single point with band energies (10 atoms, 5×5×5 k-mesh, with a search for the band edges over many further k-points): 52 s on 16 vCPUs (Intel Xeon).", "r²SCAN-based global hybrid+SOC single point with band energies (10 atoms, 196 k-points, bands at 2 k-points): 5.2 min on 16 vCPUs (Intel Xeon).", "Together these used 2.6 vCPU-hours."]}}